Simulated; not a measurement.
{"formula": "Rb4InBr5", "space_group": "I4", "property": "effective masses", "method": {"name": "r²SCAN+rVV10 without spin–orbit coupling or phonons, as the bare bands' conductivity masses, averaged over each edge's carriers at 300 K", "program": "The DFT code and BoltzTraP2 26.3.1", "known_error": "In our tests against HSE06 with spin–orbit coupling, r²SCAN's mean masses were 8% off for the electrons of 12 semiconductors and 13% off for the holes of nine, which were mostly too light."}, "notes": ["A carrier's mass is the harmonic mean over directions.", "The distance to the next band is the least at one k-point, among the states within 0.1 eV of the edge.", "Spin–orbit coupling on its heavy atoms can change the masses markedly.", "Coordinates of k are in the reciprocal axes of the conventional cell.", "The remaining notes are on the crystal's structure and ground state.", "The gap of a halide in r²SCAN+rVV10 is typically 25 to 35% too narrow, by our tests."], "structure": {"cell": {"a": 10.68, "c": 6.83}, "sites": [["Rb", "8c", 0.0985, 0.2966, 0], ["In", "2a", 0, 0, 0.5304], ["Br", "2a", 0, 0, 0.1018], ["Br", "8c", 0.0969, 0.2956, 0.4995]], "relaxed_in": "r²SCAN+rVV10", "starting_structure": "a calculated one from the Alexandria database"}, "values": {"electron_mass_mₑ": 0.62, "electron_masses_by_direction_mₑ": {"in the ab plane": 49, "along c": 0.21}, "electron_density_of_states_mass_mₑ": 5.1, "effective_density_of_conduction_states_at_300_K_per_cm3": 2.9e+20, "conduction_bottom_at": "zone-boundary point k = (0.5, 0, 0.5)", "distance_to_the_next_conduction_band_eV": 0.33, "hole_mass_mₑ": 1.2, "hole_masses_by_direction_mₑ": {"in the ab plane": 21, "along c": 0.41}, "hole_density_of_states_mass_mₑ": 4.5, "effective_density_of_valence_states_at_300_K_per_cm3": 2.4e+20, "valence_top_at": "zone-boundary point k = (0.5, 0.5, 0.5)", "distance_to_the_next_valence_band_eV": 1.6}, "ground_state": {"method": "r²SCAN+rVV10", "program": "dft", "energy_above_hull_meV_per_atom": 21, "magnetic_order": "none"}, "run_times": {"this_property": ["r²SCAN+rVV10 single point with band energies, 2 runs (10 atoms, 32 k-points): 13 s (bands at 1 k-point) and 17 s (bands at 28 k-points) on 4 vCPUs (Intel Xeon).", "r²SCAN+rVV10 single point with band energies, 5 runs (10 atoms, 32 k-points): from 18 s (bands at 154 k-points) to 38 s (bands at 268 k-points) on 16 vCPUs (Intel Xeon), summing to 2.5 min.", "BoltzTraP2, band interpolation and Boltzmann transport (10 atoms, 4 bands, 677 irreducible k-points): 15 s on 4 vCPUs (AMD EPYC).", "Together these used 43 vCPU-minutes."]}}